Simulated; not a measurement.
{"formula": "GdNi4As2", "space_group": "P4_2/mnm", "property": "Bader charges", "method": {"name": "r²SCAN, with Bader's analysis of the density", "program": "our DFT code", "known_error": "In our tests on over 100 crystals, our DFT code's and VASP's mean charges of an element differed by 0.01 e in the median, and by about 0.3 e at most, in perchlorates, where our DFT code's match a calculation with all the electrons."}, "notes": ["A Bader charge is not an oxidation state: in a salt it's usually smaller, and in an alloy it also counts how the atoms share the space.", "Our own script averages the atoms' charges, and gives any maximum of the density on a bond between two like atoms of a non-metal or metalloid to those atoms.", "Electrons between the atoms, as in an electride, count as an atom's unless the density has a maximum there.", "The remaining notes are on the crystal's structure and ground state.", "A non-collinear magnetic order, of which none was calculated, may be lower.", "r²SCAN can choose the wrong magnetic order in a metal."], "values": {"mean_charges_e": {"Gd": 1.57, "Ni": -0.04, "As": -0.71}, "mean_basin_volumes_Å3": {"Gd": 15.8, "Ni": 11.9, "As": 17.3}}, "structure": {"cell": {"a": 7.253, "c": 3.731}, "sites": [["Gd", "2a", 0, 0, 0], ["Ni", "8i", 0.153, 0.5872, 0], ["As", "4f", 0.2812, 0.2812, 0]], "relaxed_in": "r²SCAN", "starting_structure": "a calculated one from the Open Quantum Materials Database"}, "ground_state": {"method": "r²SCAN", "program": "our DFT code", "energy_above_hull_meV_per_atom": 15, "magnetic_order": "antiferromagnetic"}, "run_times": {"this_property": ["Our DFT code, r²SCAN single point with Bader charges (14 atoms, 512 k-points, spin-polarised): 85 s on 16 vCPUs (AMD EPYC)."]}}